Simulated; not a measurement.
{"formula": "La4MgZn2Ga", "space_group": "R-3m", "property": "orbital make-up of the electronic states", "method": {"name": "r²SCAN, with Löwdin's projections of the states", "program": "our DFT code", "known_error": "In our tests on 61 crystals, our DFT code and VASP agreed within 0.05 eV on a centre and 1 point on a share nine times in ten, but another choice of orbitals often changes a share by 10 to 60% of itself, and typically moves a centre by 0.1 eV, or by 0.3 for an early metal's d and 0.7 for a metal's p."}, "notes": ["Our DFT code projects the states on free atoms' orbitals, made orthogonal by Löwdin's method, and our own script averages over energy, so counts and shares are approximate.", "A shell's centre is the mean energy of the middle 80% of its filled states, over all its element's atoms, and its marks are the means around their 10% and 90% points. Its count includes its share of the bonds, so a formally empty shell has one too.", "In our tests against measurement (in arXiv:1505.05245 and arXiv:2007.11150), r²SCAN put the d states of Zn and Cd 1.6 to 3.2 eV too high.", "Energies are from the Fermi level, and states are counted down to −12 eV, or −17 for La 5d, Zn 3d, Ga 4s and Ga 4p. A shell may have gaps between its marks, so its centre is a mean and needn't be a level. Weight in a distant band can pull a mark far out, and the centre too.", "Densities of states are of both spins, and are converged to about 5%, except beside narrow peaks and in dips. Those at the Fermi level are averaged over about 0.1 eV, so beside a steep edge they take in its tail.", "The rest of the states lies in shells that aren't named, such as most elements' outer s, or in no orbital, as between the atoms. Most metals' empty p shells aren't projected on, so their neighbours' counts and shares take in part of that weight.", "The d shell of La is wide enough to take in part of the neighbours' states, so its weight in the filled states and at the Fermi level can be too high.", "The f shell of La is empty in the free atom, so its count is mixed in from other states, and its weight in the filled states and at the Fermi level depends much on the projection."], "structure": {"cell": {"a": 5.384, "c": 26.538}, "sites": [["La", "6c", 0, 0, 0.1307], ["La", "6c", 0, 0, 0.3813], ["Mg", "3a", 0, 0, 0], ["Zn", "6c", 0, 0, 0.2602], ["Ga", "3b", 0, 0, 0.5]], "relaxed_in": "r²SCAN", "starting_structure": "a calculated one from the Alexandria database"}, "values": {"filled_shells": {"La 5d": {"electrons_per_atom": 2.5, "centre_eV": -1.42, "lower_mark_eV": -4.3, "upper_mark_eV": -0.2}, "La 4f": {"electrons_per_atom": 0.1, "centre_eV": -0.81, "lower_mark_eV": -3.2, "upper_mark_eV": -0.1}, "Zn 3d": {"electrons_per_atom": 9.9, "centre_eV": -7.1, "lower_mark_eV": -7.1, "upper_mark_eV": -7.1}, "Ga 4s": {"electrons_per_atom": 1.2, "centre_eV": -5.88, "lower_mark_eV": -6.3, "upper_mark_eV": -4.5}, "Ga 4p": {"electrons_per_atom": 2.1, "centre_eV": -1.29, "lower_mark_eV": -2.7, "upper_mark_eV": -0.3}}, "states_at_the_fermi_level_per_eV_per_atom": 1.09, "mean_states_per_eV_per_atom_in_ranges_from_the_fermi_level": {"−1.5 to 0 eV": 0.86, "−0.3 to 0 eV": 1.04, "0 to 0.3 eV": 1.04, "0 to 1.5 eV": 0.97}, "shares_at_the_fermi_level_percent": {"La 5d": 67, "Ga 4p": 9, "La 4f": 7, "the rest": 16}, "states_at_the_fermi_level_per_eV_per_atom_of_its_element": {"La 5d": 1.46, "La 4f": 0.16, "Zn 3d": 0.014, "Ga 4s": 0.027, "Ga 4p": 0.77}}, "ground_state": {"method": "r²SCAN", "program": "our DFT code", "energy_above_hull_meV_per_atom": 33, "magnetic_order": "none"}, "notes_on_the_results": {"notes": ["Within 1.5 eV of the Fermi level the density of states, per eV and atom and averaged over about 0.1 eV, is highest (1.45) at +1.35 eV. Within 1.5 eV of the Fermi level it is lowest (0.29) at +0.55 eV."]}, "run_times": {"this_property": ["Our DFT code, r²SCAN single point with density of states (8 atoms, 8×8×8 k-mesh, 14×14×14 k-mesh for the density of states): 30 s on 16 vCPUs (AMD EPYC)."]}}